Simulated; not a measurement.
{"material": "amorphous Al₅₅Hf₄₅ oxynitride with 46% N", "family": "amorphous high-κ oxides", "design": {"base": "Hf", "second": "Al", "second_percent": 55, "third": null, "third_percent": 0, "fourth": null, "fourth_percent": 0, "nitrogen": 46}, "nominal_atomic_percent": {"Al": 22.89, "Hf": 18.73, "N": 26.85, "O": 31.52}, "method": "One cell of this glass, which learned potentials quenched from the melt and DFT then relaxed. One cell's values scatter about the glass's. Springs kept the hot anions from pairing. So fast a quench leaves more disorder than a real glass has, and the composition may really crystallise or unmix. VASP then calculated the cells in r²SCAN+rVV10 at one k-point, without spin. A cell counts as relaxed if no force is over 0.15 eV/Å. A learned potential proposes how the ions follow a strain or a field, and directions in which it slides are pinned. That can leave one cell's modulus a fifth too high. The moduli are Voigt's averages, an upper bound. Neighbours are counted within 1.32 times the cation's usual distance to its three nearest anions, and their means are over the cations. The mean bond length averages each kind of bond's median. The formation energy is from the elements' crystals and molecules, whose runs had their own cutoff and k-meshes, with no correction. The electrons' responses are plain r²SCAN's. The spectrum is of independent electrons on a finer mesh, with the empty bands raised by HSE06's shift. Tauc's line is fitted where α is 30,000 to 200,000 per cm, and no gap is given where it ends well below the cells' lowest transitions. The index is at 633 nm, from ε∞ in a finite field, with that spectrum's dispersion.", "check_against_measurements": {"summary": "Against measurements on dense films and bulk glasses of oxides and oxynitrides, this method's mean error, and its root-mean-square error in a change, were: density 1% low and 5% (45 cases); Young's modulus 18% low and 21% (29 cases); index 1% high and 3% (34 cases); dielectric constant κ 3% low and 37% (76 cases); Tauc gap 13% low and 23% (31 cases, and 1 with no value). Over amorphous materials of all sorts, they were 1% high and 2% for 50 bond lengths, and 1% high and 13% for 53 coordination numbers. No formation energy or thermal conductivity was compared.", "properties": {"density": {"bar": "met", "least_change_taken_as_resolved": "12%"}, "Young's modulus": {"bar": "missed, with an error in a change of 21% (23% among films), against a bar of 11% and 64% for predicting no change", "least_change_taken_as_resolved": "26%"}, "refractive index": {"bar": "missed, with an error in a change of 4.1% among films, against a bar of 3.5% and 19% for predicting no change", "least_change_taken_as_resolved": "7%"}, "dielectric constant κ": {"bar": "missed, with an error in a change of 37% (45% among films), against a bar of 15% and 90% for predicting no change", "least_change_taken_as_resolved": "57%"}, "Tauc gap": {"bar": "missed, with an error in a change of 23%, against a bar of 9% and 39% for predicting no change", "least_change_taken_as_resolved": "26%"}, "mean bond length": {"bar": "missed, with an error in a change of 2.7% among films, against a bar of 2% and 22% for predicting no change", "least_change_taken_as_resolved": "4%"}, "mean coordination number": {"bar": "missed, with an error in a change of 13% (15% among films), against a bar of 10% and 69% for predicting no change", "least_change_taken_as_resolved": "17%"}}}, "atoms_in_the_cell": {"Al": 23, "Hf": 19, "N": 27, "O": 32}, "density_g_per_cm3": 6.61, "youngs_modulus_gpa": 167.728, "mean_coordination": 4.857, "mean_bond_length_angstrom": 1.992, "formation_energy_ev_per_atom": -2.512, "static_dielectric_constant": 15.687, "refractive_index": 2.158, "tauc_gap_ev": 3.501, "bulk_modulus_gpa": 147.614, "shear_modulus_gpa": 63.988, "electronic_dielectric_constant": 4.446, "hse06_gap_between_levels_at_gamma_ev": 3.05, "failures": [], "structure_from_the_learned_potential": {"cubic_cell_side_angstrom": 10.726, "positions_angstrom": {"Al": [[6.701, 8.923, 1.841], [7.627, 7.979, 8.143], [4.011, 8.816, 6.22], [9.804, 8.446, 6.061], [4.944, 10.055, 3.965], [4.973, 3.673, 2.35], [6.341, 10.333, 9.814], [10.628, 9.823, 3.202], [0.801, 2.993, 5.302], [3.353, 10.429, 8.575], [9.492, 3.006, 7.003], [9.229, 0.754, 5.22], [0.337, 6.872, 1.858], [10.639, 8.785, 8.921], [0.98, 0.475, 0.091], [9.499, 1.833, 1.887], [6.545, 10.312, 6.701], [6.72, 2.438, 0.136], [8.92, 6.658, 10.393], [1.469, 7.482, 4.365], [7.876, 4.792, 8.685], [9.919, 5.679, 4.954], [9.273, 9.384, 0.51]], "Hf": [[5.762, 5.787, 10.484], [3.673, 9.335, 1.007], [3.653, 1.715, 10.72], [6.644, 4.172, 5.161], [6.946, 7.399, 4.832], [3.607, 4.975, 5.108], [4.118, 1.953, 5.743], [6.94, 1.667, 3.052], [3.473, 4.429, 8.09], [2.478, 1.479, 2.946], [1.765, 7.6, 7.263], [1.381, 2.143, 7.962], [8.298, 5.046, 2.479], [1.338, 10.423, 5.815], [4.167, 6.849, 2.639], [10.649, 3.866, 10.419], [6.142, 2.621, 8.029], [2.26, 6.388, 10.301], [1.77, 4.403, 2.519]], "N": [[0.195, 7.03, 5.619], [4.051, 5.798, 9.442], [8.857, 1.603, 3.652], [3.631, 3.458, 3.658], [5.238, 2.216, 1.245], [8.102, 7.964, 6.429], [1.023, 7.376, 9.121], [3.766, 0.66, 4.246], [2.379, 3.2, 6.288], [4.525, 10.467, 10.128], [10.683, 1.59, 6.199], [2.433, 0.225, 1.292], [9.418, 5.154, 9.544], [0.972, 5.362, 0.848], [6.575, 3.959, 9.775], [6.738, 3.829, 2.988], [2.055, 0.853, 9.385], [7.78, 3.68, 7.138], [5.262, 6.087, 4.483], [5.609, 9.218, 5.477], [2.68, 7.621, 1.069], [3.4, 8.762, 7.885], [2.432, 8.699, 5.331], [5.0, 3.93, 6.583], [2.465, 6.077, 3.62], [8.111, 5.596, 4.599], [0.269, 9.317, 7.221]], "O": [[4.209, 2.673, 8.951], [9.781, 7.666, 0.907], [6.804, 1.284, 9.476], [2.535, 2.969, 1.272], [0.036, 1.864, 0.605], [7.888, 1.681, 1.168], [9.866, 9.781, 4.815], [10.245, 2.698, 8.592], [0.937, 2.913, 3.556], [5.334, 0.904, 7.145], [7.521, 8.04, 3.083], [6.104, 2.151, 4.894], [10.316, 4.175, 5.823], [5.46, 7.879, 1.055], [7.482, 9.569, 0.355], [6.199, 10.418, 2.747], [4.693, 5.232, 1.492], [7.648, 6.096, 0.867], [1.736, 3.91, 9.114], [1.079, 0.254, 3.803], [2.825, 5.915, 6.76], [10.389, 5.672, 3.145], [2.737, 0.637, 6.939], [7.058, 6.47, 8.902], [8.973, 8.165, 9.316], [10.567, 9.99, 10.19], [4.137, 8.841, 2.991], [9.453, 3.715, 1.521], [9.749, 10.411, 1.855], [0.63, 8.237, 2.977], [7.97, 0.485, 6.365], [6.655, 9.446, 8.314]]}}, "structure_relaxed_by_dft": {"cubic_cell_side_angstrom": 10.719, "positions_angstrom": {"Al": [[6.66, 8.923, 1.816], [7.615, 7.962, 8.147], [3.999, 8.811, 6.216], [9.792, 8.444, 6.064], [4.883, 10.018, 3.934], [4.963, 3.685, 2.362], [6.317, 10.327, 9.801], [10.605, 9.839, 3.21], [0.787, 2.983, 5.347], [3.37, 10.465, 8.555], [9.486, 2.946, 7.074], [9.227, 0.755, 5.242], [0.726, 7.277, 1.499], [10.618, 8.763, 8.903], [0.981, 0.475, 0.078], [9.497, 1.803, 1.887], [6.551, 10.271, 6.689], [6.703, 2.435, 0.149], [9.018, 6.641, 10.431], [1.434, 7.452, 4.338], [7.855, 4.789, 8.681], [9.901, 5.605, 5.061], [9.248, 9.417, 0.489]], "Hf": [[5.795, 5.799, 10.479], [3.633, 9.339, 0.954], [3.61, 1.792, 0.022], [6.668, 4.137, 5.166], [6.947, 7.412, 4.827], [3.586, 4.955, 5.084], [4.128, 1.952, 5.71], [6.922, 1.654, 3.055], [3.541, 4.432, 8.053], [2.472, 1.523, 2.951], [1.743, 7.579, 7.224], [1.414, 2.164, 7.975], [8.377, 5.041, 2.526], [1.351, 10.408, 5.807], [4.221, 6.82, 2.685], [10.633, 3.854, 10.424], [6.16, 2.575, 8.028], [2.244, 6.269, 10.18], [1.493, 4.491, 2.564]], "N": [[0.175, 7.022, 5.612], [4.095, 5.801, 9.415], [8.847, 1.591, 3.662], [3.685, 3.404, 3.723], [5.214, 2.224, 1.256], [8.079, 8.01, 6.424], [0.969, 7.296, 9.076], [3.737, 0.635, 4.26], [2.395, 3.217, 6.286], [4.51, 10.487, 10.119], [10.678, 1.564, 6.239], [2.44, 0.263, 1.283], [9.41, 5.13, 9.525], [0.894, 5.459, 0.846], [6.573, 3.946, 9.78], [6.764, 3.841, 2.983], [2.061, 0.866, 9.38], [7.778, 3.645, 7.151], [5.228, 6.119, 4.428], [5.594, 9.198, 5.446], [2.486, 7.694, 0.911], [3.359, 8.783, 7.876], [2.42, 8.658, 5.311], [5.035, 3.945, 6.573], [2.456, 6.074, 3.572], [8.094, 5.606, 4.649], [0.267, 9.302, 7.216]], "O": [[4.199, 2.653, 8.918], [9.844, 7.744, 0.882], [6.816, 1.275, 9.488], [2.468, 3.028, 1.318], [0.03, 1.838, 0.602], [7.881, 1.694, 1.181], [9.875, 9.784, 4.83], [10.273, 2.669, 8.646], [0.956, 2.837, 3.622], [5.33, 0.875, 7.132], [7.477, 8.046, 3.068], [6.129, 2.129, 4.896], [10.314, 4.139, 5.97], [5.414, 7.863, 1.03], [7.457, 9.574, 0.35], [6.138, 10.407, 2.716], [4.721, 5.246, 1.492], [7.719, 6.102, 0.888], [1.779, 3.975, 9.154], [1.095, 0.234, 3.802], [2.834, 5.902, 6.754], [10.414, 5.31, 3.356], [2.728, 0.663, 6.936], [7.009, 6.443, 8.842], [8.957, 8.137, 9.315], [10.577, 9.972, 10.172], [4.079, 8.823, 2.929], [9.5, 3.694, 1.521], [9.738, 10.429, 1.849], [0.607, 8.246, 2.977], [7.965, 0.493, 6.388], [6.636, 9.428, 8.313]]}}, "run_times": ["melt and quench on the learned potential PET-MAD-S 1.6 (with VASP's single points, to correct its pressure), 6 runs (101 to 103 atoms): 4,839 to 7,153 s each on 4 vCPUs (AMD EPYC).", "r²SCAN+rVV10 relaxation in VASP, 6 runs (101 to 103 atoms): 260 to 577 s each on 16 vCPUs (AMD EPYC, Intel Xeon).", "r²SCAN response to a field in VASP, 4 runs (101 to 103 atoms): 755 to 1,446 s each on 16 vCPUs (AMD EPYC, Intel Xeon).", "r²SCAN+rVV10 force constants in VASP, 4 runs (101 to 103 atoms): 452 to 845 s each on 16 vCPUs (AMD EPYC, Intel Xeon).", "r²SCAN+rVV10 elastic constants in VASP, 6 runs (101 to 103 atoms): 605 to 1,102 s each on 16 vCPUs (AMD EPYC).", "HSE06 levels in VASP, 4 runs (101 to 103 atoms): 162 to 215 s each on 16 vCPUs (AMD EPYC).", "r²SCAN optical spectrum in VASP, 4 runs (101 to 103 atoms): 589 to 923 s each on 16 vCPUs (AMD EPYC)."]}